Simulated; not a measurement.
{"formula": "B6P", "space_group": "R-3m", "property": "effective masses", "method": {"name": "r²SCAN without spin–orbit coupling or phonons, as the bare bands' conductivity masses, averaged over each edge's carriers at 300 K", "program": "The DFT code and BoltzTraP2 26.3.1", "known_error": "In our tests against HSE06 with spin–orbit coupling, r²SCAN's mean masses were 8% off for the electrons of 12 semiconductors and 13% off for the holes of nine, which were mostly too light."}, "notes": ["A carrier's mass is the harmonic mean over directions.", "The distance to the next band is the least at one k-point, among the states within 0.1 eV of the edge.", "Coordinates of k are in the reciprocal axes of the conventional cell.", "The remaining notes are on the crystal's structure and ground state.", "The gap in r²SCAN is typically 20 to 30% too narrow, by our tests."], "structure": {"cell": {"a": 5.98, "c": 11.829}, "sites": [["B", "18h", 0.1046, 0.8954, 0.3826], ["B", "18h", 0.1555, 0.8445, 0.5284], ["P", "6c", 0, 0, 0.0948]], "relaxed_in": "r²SCAN", "starting_structure": "a calculated one from the Materials Project"}, "values": {"electron_mass_mₑ": 0.37, "electron_masses_by_direction_mₑ": {"in the ab plane": 0.48, "along c": 0.26}, "electron_density_of_states_mass_mₑ": 0.98, "effective_density_of_conduction_states_at_300_K_per_cm3": 2.4e+19, "conduction_bottom_at": "zone-boundary point k = (0.5, 0, 0.5)", "distance_to_the_next_conduction_band_eV": 1.3, "hole_mass_mₑ": 0.72, "hole_masses_by_direction_mₑ": {"in the ab plane": 1.1, "along c": 0.42}, "hole_density_of_states_mass_mₑ": 1.9, "effective_density_of_valence_states_at_300_K_per_cm3": 6.5e+19, "valence_top_at": "zone-boundary point k = (0, 0, 1.5)", "distance_to_the_next_valence_band_eV": 0.0}, "ground_state": {"method": "r²SCAN", "program": "dft", "energy_above_hull_meV_per_atom": 0, "magnetic_order": "none"}, "run_times": {"this_property": ["r²SCAN single point with band energies (14 atoms, 80 k-points, bands at 58 k-points): 6 s on 4 vCPUs (Intel Xeon).", "r²SCAN single point with band energies, 5 runs (14 atoms, 80 k-points): from 3 s (bands at 320 k-points) to 5 s (bands at 260 k-points) on 16 vCPUs (AMD EPYC), summing to 21 s.", "BoltzTraP2, band interpolation and Boltzmann transport (14 atoms, 5 bands, 811 irreducible k-points): 42 s on 4 vCPUs (AMD EPYC).", "Together these used 8.8 vCPU-minutes."]}}